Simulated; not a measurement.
{"formula": "CrI3", "space_group": "R-3", "property": "band gap and magnetic moments under pressure", "method": {"name": "r²SCAN+U+rVV10 (U = 1 eV on Cr), from cells of slightly less and more volume with the shape and atoms relaxed, at 0 K", "program": "dft", "known_error": "In our tests of r²SCAN on nine mostly stiff crystals without moments, the gap's dE/d ln V was on average 1.0 eV from the measured one and its dE/dP 7 meV per GPa, though a soft crystal's error per GPa can be many times that, and those tests say nothing of a magnet's slopes."}, "notes": ["Its molecules, chains or layers are only weakly bound to one another, so the modulus, and any slope per GPa, is rough.", "The slopes leave out spin–orbit coupling, which can change them.", "The remaining notes are on the crystal's structure and ground state.", "In our tests on five chlorides and bromides, the gap in r²SCAN with a U was up to 1.5 eV too narrow.", "With spin–orbit coupling a gap in r²SCAN+U+rVV10 is usually too narrow, so it needn't be nearer the real one than the gap without.", "r²SCAN+U+rVV10 can choose the wrong magnetic order, or give one to a crystal that really has none."], "caution": "Some of these results are doubtful; see the notes after them.", "structure": {"cell": {"a": 6.914, "c": 19.917}, "sites": [["Cr", "6c", 0, 0, 0.1663], ["I", "18f", 0.0014, 0.3518, 0.4212]], "relaxed_in": "r²SCAN+U+rVV10 (U = 1 eV on Cr)", "starting_structure": "a calculated one from the Open Quantum Materials Database"}, "values": {"gap_slope_with_pressure_meV_per_GPa": -64.6, "gap_slope_with_log_volume_eV": 1.05, "least_direct_gap_slope_with_log_volume_eV": 0.25, "log_moment_slope_with_log_volume": 0.19, "hydrostatic_bulk_modulus_GPa": 16.3}, "ground_state": {"method": "r²SCAN+U+rVV10", "program": "dft", "energy_above_hull_meV_per_atom": 0, "band_gap_eV": 1.19, "band_gap_with_spin_orbit_eV": 0.82, "magnetic_order": "ferromagnetic"}, "notes_on_the_results": {"notes": ["With 2% less and more volume (steps of 0.02 in ln V), and the shape and atoms relaxed, in the same magnetic order, the pressure changes by +0.35 and −0.30 GPa, which is a bulk modulus of 16.3 GPa. Each 1% of volume changes a by 0.21% and c by 0.58%.", "The r²SCAN+U+rVV10 gap changes by −21 meV when squeezed and by +21 meV when stretched, so dE/d ln V is 1.05 eV and dE/dP is −64.6 meV per GPa.", "The least direct gap changes by −4 meV when squeezed and by +6 meV when stretched, so its dE/d ln V is 0.25 eV and its dE/dP is −15.3 meV per GPa.", "The integral of the spin density's size, which is 1.00 μB per atom, changes by −0.38% when squeezed and by +0.36% when stretched, so d ln m/d ln V is 0.19. The net moment doesn't change.", "A slope of under 1 eV in the volume is within the method's error, so even its sign is unsure."]}, "run_times": {"this_property": ["r²SCAN+U+rVV10 relaxation in a fixed cell, 5 runs (8 atoms, 196 k-points, spin-polarised): from 12 s (1 step) to 25 s (3 steps) on 16 vCPUs (AMD EPYC), summing to 88 s.", "r²SCAN+U+rVV10 single point with band energies, 3 runs (8 atoms, 196 k-points, bands at 36 k-points, spin-polarised): 13 to 16 s each on 16 vCPUs (AMD EPYC), summing to 43 s.", "Together these used 35 vCPU-minutes."]}}